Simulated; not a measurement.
{"material": "amorphous Ta₈₅Si₁₅ oxide", "family": "optical oxide films and glasses", "design": {"base": "Ta", "second": "Si", "second_percent": 15, "third": null, "third_percent": 0, "fourth": null, "fourth_percent": 0}, "nominal_atomic_percent": {"O": 70.8, "Si": 4.38, "Ta": 24.82}, "method": "One cell of this glass, which learned potentials quenched from the melt and DFT then relaxed. One cell's values scatter about the glass's. Springs kept the hot anions from pairing. So fast a quench leaves more disorder than a real glass has, and the composition may really crystallise or unmix. VASP then calculated the cells in r²SCAN+rVV10 at one k-point, without spin. A cell counts as relaxed if no force is over 0.15 eV/Å. A learned potential proposes how the ions follow a strain or a field, and directions in which it slides are pinned. That can leave one cell's modulus a fifth too high. The moduli are Voigt's averages, an upper bound. Neighbours are counted within 1.32 times the cation's usual distance to its three nearest anions, and their means are over the cations. The mean bond length averages each kind of bond's median. The formation energy is from the elements' crystals and molecules, whose runs had their own cutoff and k-meshes, with no correction. The electrons' responses are plain r²SCAN's. The spectrum is of independent electrons on a finer mesh, with the empty bands raised by HSE06's shift. Tauc's line is fitted where α is 30,000 to 200,000 per cm, and no gap is given where it ends well below the cells' lowest transitions. The index is at 633 nm, from ε∞ in a finite field, with that spectrum's dispersion.", "check_against_measurements": {"summary": "Against measurements on dense films and bulk glasses of oxides and oxynitrides, this method's mean error, and its root-mean-square error in a change, were: density 1% low and 5% (45 cases); Young's modulus 18% low and 21% (29 cases); index 1% high and 3% (34 cases); dielectric constant κ 3% low and 37% (76 cases); Tauc gap 13% low and 23% (31 cases, and 1 with no value). Over amorphous materials of all sorts, they were 1% high and 2% for 50 bond lengths, and 1% high and 13% for 53 coordination numbers. No formation energy or thermal conductivity was compared.", "properties": {"density": {"bar": "met", "least_change_taken_as_resolved": "12%"}, "Young's modulus": {"bar": "missed, with an error in a change of 21% (23% among films), against a bar of 11% and 64% for predicting no change", "least_change_taken_as_resolved": "26%"}, "refractive index": {"bar": "missed, with an error in a change of 4.1% among films, against a bar of 3.5% and 19% for predicting no change", "least_change_taken_as_resolved": "7%"}, "dielectric constant κ": {"bar": "missed, with an error in a change of 37% (45% among films), against a bar of 15% and 90% for predicting no change", "least_change_taken_as_resolved": "57%"}, "Tauc gap": {"bar": "missed, with an error in a change of 23%, against a bar of 9% and 39% for predicting no change", "least_change_taken_as_resolved": "26%"}, "mean bond length": {"bar": "missed, with an error in a change of 2.7% among films, against a bar of 2% and 22% for predicting no change", "least_change_taken_as_resolved": "4%"}, "mean coordination number": {"bar": "missed, with an error in a change of 13% (15% among films), against a bar of 10% and 69% for predicting no change", "least_change_taken_as_resolved": "17%"}}}, "atoms_in_the_cell": {"O": 70, "Si": 5, "Ta": 24}, "density_g_per_cm3": 6.816, "youngs_modulus_gpa": 66.378, "mean_coordination": 5.103, "mean_bond_length_angstrom": 1.895, "formation_energy_ev_per_atom": -2.987, "static_dielectric_constant": 15.475, "refractive_index": 2.02, "tauc_gap_ev": 4.833, "bulk_modulus_gpa": 46.122, "shear_modulus_gpa": 26.338, "electronic_dielectric_constant": 3.922, "hse06_gap_between_levels_at_gamma_ev": 4.776, "failures": [], "structure_from_the_learned_potential": {"cubic_cell_side_angstrom": 11.196, "positions_angstrom": {"O": [[4.244, 7.534, 8.456], [2.942, 5.051, 8.442], [6.327, 10.601, 7.909], [2.697, 11.16, 6.685], [9.22, 6.462, 8.331], [4.632, 8.0, 3.177], [8.012, 2.892, 3.658], [2.745, 9.386, 4.477], [10.958, 7.564, 4.523], [5.288, 2.832, 3.64], [5.219, 6.477, 5.258], [2.243, 8.08, 9.825], [1.118, 1.807, 5.395], [9.718, 6.339, 2.717], [5.634, 6.326, 1.012], [6.774, 6.176, 9.797], [8.126, 4.579, 1.231], [7.867, 7.144, 4.721], [5.796, 4.485, 8.023], [2.692, 3.143, 3.602], [9.634, 3.117, 5.76], [2.557, 6.571, 3.591], [0.753, 7.893, 7.712], [0.853, 4.71, 2.163], [1.864, 2.095, 9.289], [5.171, 8.798, 0.609], [9.773, 1.019, 4.008], [2.917, 7.011, 0.761], [10.723, 0.646, 0.769], [8.08, 0.309, 1.945], [6.466, 8.821, 9.705], [0.72, 5.936, 9.288], [9.97, 5.565, 0.046], [0.548, 0.011, 8.071], [2.519, 9.716, 1.299], [7.408, 5.172, 6.158], [5.569, 10.854, 2.543], [2.27, 4.157, 11.041], [0.538, 4.891, 4.757], [1.675, 10.996, 10.32], [9.229, 9.36, 5.648], [9.172, 0.668, 6.732], [0.728, 7.487, 1.823], [11.005, 3.104, 10.364], [8.215, 7.351, 0.787], [4.131, 2.922, 5.977], [3.605, 0.874, 4.316], [6.574, 5.309, 3.468], [8.683, 2.143, 0.077], [3.994, 10.264, 8.871], [1.069, 0.154, 3.138], [0.4, 10.323, 5.593], [4.437, 0.313, 11.088], [6.974, 0.182, 10.766], [3.985, 4.652, 2.004], [4.831, 8.964, 6.15], [2.022, 1.902, 1.142], [6.456, 1.966, 8.888], [7.635, 9.251, 3.238], [4.163, 1.532, 8.402], [10.132, 9.499, 2.779], [7.233, 0.367, 4.465], [8.423, 4.147, 9.118], [9.751, 9.194, 8.315], [6.819, 7.415, 7.47], [2.716, 7.075, 6.355], [10.978, 8.338, 10.668], [6.443, 2.314, 1.211], [6.847, 2.357, 6.269], [0.622, 3.746, 7.589]], "Si": [[6.734, 6.028, 4.929], [9.028, 6.016, 1.314], [7.507, 1.211, 0.673], [7.102, 10.735, 3.092], [3.915, 2.449, 4.427]], "Ta": [[2.548, 0.291, 8.484], [2.027, 11.075, 4.852], [5.635, 0.352, 9.37], [6.583, 7.5, 11.053], [5.578, 8.771, 7.918], [0.95, 1.377, 10.933], [10.507, 0.074, 2.612], [9.17, 8.354, 4.155], [4.089, 6.575, 2.069], [8.365, 1.678, 5.301], [3.829, 7.843, 5.001], [0.265, 3.366, 5.81], [2.342, 3.734, 1.799], [7.464, 5.681, 8.018], [0.609, 6.35, 3.401], [5.444, 2.803, 7.426], [10.587, 7.621, 8.945], [1.531, 8.35, 0.355], [1.513, 4.185, 9.306], [6.705, 3.58, 2.665], [9.253, 3.841, 10.698], [2.449, 6.938, 8.245], [4.347, 10.268, 1.223], [10.383, 10.457, 7.001]]}}, "structure_relaxed_by_dft": {"cubic_cell_side_angstrom": 11.093, "positions_angstrom": {"O": [[4.317, 7.415, 8.28], [2.997, 4.941, 8.312], [6.329, 10.565, 7.729], [2.538, 10.832, 6.687], [9.306, 6.347, 8.0], [4.656, 7.903, 3.112], [7.816, 3.027, 3.616], [2.569, 9.239, 4.368], [10.703, 7.431, 4.503], [5.225, 2.691, 3.679], [5.122, 6.419, 5.253], [2.407, 7.927, 9.808], [1.08, 1.728, 5.384], [9.796, 5.919, 2.598], [5.499, 6.298, 0.74], [7.076, 6.234, 9.657], [8.0, 4.517, 1.111], [7.789, 6.992, 4.485], [5.785, 4.569, 8.015], [2.667, 3.059, 3.577], [9.532, 3.245, 5.695], [2.618, 6.409, 3.558], [0.839, 7.936, 7.746], [0.969, 4.664, 2.09], [1.913, 2.041, 9.242], [5.293, 8.856, 0.626], [9.642, 1.166, 3.952], [2.903, 6.835, 0.896], [10.538, 0.532, 0.724], [7.987, 0.346, 1.978], [6.427, 8.784, 9.534], [0.798, 5.862, 9.211], [9.805, 5.567, 10.96], [0.434, 0.161, 8.123], [2.544, 9.641, 1.324], [7.301, 5.08, 5.968], [5.452, 10.905, 2.581], [2.399, 4.085, 10.922], [0.67, 4.84, 4.756], [1.681, 10.78, 10.22], [8.928, 9.296, 5.831], [9.04, 0.793, 6.709], [0.755, 7.517, 1.945], [10.927, 3.064, 10.266], [8.154, 7.306, 0.957], [4.032, 2.968, 5.99], [3.516, 0.804, 4.442], [6.228, 5.362, 3.287], [8.597, 2.114, 0.026], [4.037, 10.103, 8.768], [0.988, 0.164, 3.112], [0.226, 10.226, 5.617], [4.373, 0.385, 10.934], [6.944, 0.115, 10.679], [4.157, 4.396, 1.924], [4.756, 8.937, 6.002], [1.891, 1.83, 1.088], [6.345, 2.023, 8.913], [7.45, 9.244, 3.344], [4.126, 1.455, 8.266], [9.949, 9.44, 2.873], [7.121, 0.488, 4.498], [8.413, 4.042, 8.835], [9.643, 9.12, 8.398], [6.86, 7.386, 7.277], [2.638, 6.998, 6.274], [10.984, 8.209, 10.62], [6.317, 2.264, 1.151], [6.746, 2.439, 6.291], [0.622, 3.668, 7.557]], "Si": [[6.593, 5.968, 4.795], [8.952, 5.897, 1.249], [7.437, 1.198, 0.656], [6.964, 10.734, 3.148], [3.844, 2.382, 4.48]], "Ta": [[2.555, 0.233, 8.441], [1.885, 10.935, 4.84], [5.627, 0.313, 9.259], [6.611, 7.494, 10.932], [5.598, 8.722, 7.728], [0.845, 1.269, 10.758], [10.308, 0.109, 2.593], [8.996, 8.391, 4.28], [4.165, 6.369, 2.13], [8.257, 1.825, 5.267], [3.727, 7.769, 4.898], [0.284, 3.335, 5.778], [2.398, 3.608, 1.748], [7.508, 5.645, 7.823], [0.545, 6.247, 3.366], [5.359, 2.884, 7.438], [10.544, 7.518, 8.882], [1.619, 8.23, 0.409], [1.581, 4.103, 9.226], [6.454, 3.565, 2.57], [9.142, 3.801, 10.478], [2.521, 6.848, 8.173], [4.336, 10.253, 1.206], [10.183, 10.44, 7.081]]}}, "run_times": ["melt and quench on the learned potential PET-MAD-S 1.6 (with VASP's single points, to correct its pressure), 4 runs (96 to 103 atoms): 3,853 to 10,760 s each on 4 vCPUs (AMD EPYC, Intel Xeon).", "r²SCAN+rVV10 relaxation in VASP, 6 runs (96 to 103 atoms): 475 to 3,033 s each on 16 vCPUs (AMD EPYC, Intel Xeon).", "r²SCAN response to a field in VASP, 4 runs (96 to 103 atoms): 1,124 to 2,516 s each on 16 vCPUs (AMD EPYC).", "r²SCAN+rVV10 force constants in VASP, 4 runs (96 to 103 atoms): 420 to 982 s each on 16 vCPUs (AMD EPYC, Intel Xeon).", "r²SCAN+rVV10 elastic constants in VASP, 6 runs (96 to 103 atoms): 878 to 1,372 s each on 16 vCPUs (AMD EPYC, Intel Xeon).", "HSE06 levels in VASP, 4 runs (96 to 103 atoms): 167 to 208 s each on 16 vCPUs (AMD EPYC, Intel Xeon).", "r²SCAN optical spectrum in VASP, 4 runs (96 to 103 atoms): 701 to 1,066 s each on 16 vCPUs (AMD EPYC).", "melt and quench on the learned potential PET-MAD-S 1.6, 2 runs (99 atoms): 7,915 to 9,658 s each on 4 vCPUs (AMD EPYC)."]}